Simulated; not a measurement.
{"formula": "Ta2Ir2AlSb", "space_group": "I-42d", "property": "Mössbauer parameters", "of": {"nucleus": "121Sb"}, "method": {"name": "r²SCAN", "program": "dft", "known_error": "In our tests its isomer shifts missed 16 measured ones by 0.5 mm/s on average, and its quadrupole couplings missed 83 measured ones of various elements, three of them Sb's, by 10% in the median."}, "notes": ["The parameters are for atoms at rest. Velocities are for the γ ray of 37.13 keV. The coupling is eQVzz, for the ground level's tabulated quadrupole moment Q of −543 mb (Stone, IAEA, INDC(NDS)-0833, 2021).", "The isomer shift is against InSb, from the density at the nucleus by a straight line that is fitted to the measured shifts of 16 sites. In our tests that line put InSb itself at +0.47 mm/s, and not at zero. How well it ranks similar crystals hasn't been tested.", "Spin–orbit coupling is left out, which can move the gradients at and beside Ta, Ir and Sb. In our tests it moved some heavy elements' by next to nothing, and Bi's in Bi₂Se₃ by over half.", "The remaining notes are on the crystal's structure and ground state.", "In an intermetallic compound, boride, carbide or silicide of a transition metal, the gap in r²SCAN can be too wide as well as too narrow."], "structure": {"cell": {"a": 6.105, "c": 12.215}, "sites": [["Ta", "8c", 0, 0, 0.245], ["Ir", "8d", 0.2427, 0.25, 0.125], ["Al", "4a", 0, 0, 0], ["Sb", "4b", 0, 0, 0.5]], "relaxed_in": "r²SCAN", "starting_structure": "a calculated one from the Open Quantum Materials Database"}, "values": {"sites": {"Sb": {"isomer_shift_mm_per_s": 3.03, "quadrupole_coupling_mm_per_s": -0.49, "Vzz_1e21_V_per_m2": 1.11, "asymmetry": 0, "Vzz_axis": "along c"}}}, "ground_state": {"method": "r²SCAN", "program": "dft", "energy_above_hull_meV_per_atom": 0, "magnetic_order": "none"}, "notes_on_the_results": {"notes": ["By Löwdin's projections, Sb's valence shell holds 1.51 s and 3.58 p electrons, of which the p orbital along the axis of Vzz holds 1.20 electrons, and the two across it 1.19 each on average. These counts move charge from anions to cations, so they compare only between sites with like neighbours, and to about 0.03 electron. In our tests an imbalance of under 0.2 electron followed the gradient poorly. In a few test crystals an s electron was worth about −19 mm/s of shift, and a p electron +1."]}, "run_times": {"this_property": ["r²SCAN single point with electric field gradients (12 atoms, 200 k-points): 18 s on 4 vCPUs (AMD EPYC).", "r²SCAN single point (12 atoms, 200 k-points): 26 s on 4 vCPUs (AMD EPYC).", "Together these used 2.9 vCPU-minutes."]}}